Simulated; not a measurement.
{"formula": "Bi2Te3", "space_group": "C2/m", "property": "refractive index and optical absorption", "method": {"name": "r²SCAN+rVV10 by independent particles, moved to HSE06's gap, without excitons, local fields, phonons or spin–orbit coupling", "program": "dft", "known_error": "In our test on PbTe, whose gap spin–orbit coupling nearly closes, this method falsely made it a solar cell of 28% efficiency."}, "notes": ["Local fields would lower the index and the absorption most for light polarised perpendicular to its layers. In our tests on four layered semiconductors, that index less the one within the layers was 0.2 to 0.6 too high, so a large birefringence may be half the real one, and a small one many times too small or of the wrong sign. If p, d or f levels of Bi and Te form a band edge, spin–orbit coupling mixes them, which can shrink the spread between polarisations.", "The onsets share the error of HSE06's gap. In our tests on 56 compounds of Tl, Pb or Bi, HSE06 without spin–orbit coupling missed the measured gap by 0.5 eV on average, and was usually too wide.", "Coordinates of k are in the reciprocal axes of the conventional cell.", "The remaining notes are on the crystal's structure and ground state.", "A crystal with this formula and space group has been made, but this one began from another, predicted structure, and needn't have the same arrangement of atoms.", "The ground state's two gaps alone don't show whether spin–orbit coupling has inverted the bands.", "Without spin–orbit coupling, the gap in r²SCAN+rVV10 of a compound of Pb, Bi or Po can be far wider than the real one, as it is in PbTe and Bi₂Te₃.", "With spin–orbit coupling a gap in r²SCAN+rVV10 is usually too narrow, unless the bands are inverted, so it needn't be nearer the real one than the gap without."], "caution": "Some of these results are doubtful; see the notes after them.", "structure": {"cell": {"a": 15.362, "b": 4.373, "c": 10.594, "beta": 95.57}, "sites": [["Bi", "4i", 0.1173, 0, 0.4621], ["Bi", "4i", 0.3076, 0, 0.8647], ["Te", "4i", 0.1213, 0, 0.9554], ["Te", "4i", 0.2795, 0, 0.3391], ["Te", "4i", 0.4715, 0, 0.7029]], "relaxed_in": "r²SCAN+rVV10", "starting_structure": "a calculated one from the Open Quantum Materials Database"}, "values": {"refractive_index_at_long_wavelengths": 4.59, "electronic_permittivity": 21.1, "refractive_index_at_589_nm": 5.99, "refractive_index_at_589_nm_by_polarisation": {"at 39° from a": 4.25, "along b": 6.9, "at 44° from c": 6.59}, "birefringence_at_long_wavelengths": 0.243, "birefringence_at_589_nm": 2.651, "abbe_number": null, "onset_of_direct_absorption_at_1_per_μm_eV": 1.21, "onset_above_band_gap_eV": 0.28, "onset_of_direct_absorption_at_10_per_μm_eV": 1.5, "direct_absorption_at_589_nm_per_μm": 67, "efficiency_of_an_ideal_solar_cell_0.5_μm_thick_by_direct_absorption_percent": 23.5}, "measured": ["Measured on Bi2Te3 (R-3m): electronic permittivity 50 (along c).", "Measured on Bi2Te3 (phase not stated): electronic permittivity 85 (in the basal plane, 15 K, infrared reflectance).", "Measured on Bi2Te3 (R-3m): refractive index 9.2 (single crystal, at 11000 nm, 118 K, infrared).", "Measured on Bi2Te3 (phase not stated): refractive index 9.2 (single crystal, in the basal plane, over 8-14 um wavelength).", "Measured on Bi2Te3 (R-3m): refractive index 9.2."], "ground_state": {"method": "r²SCAN+rVV10", "program": "dft", "energy_above_hull_meV_per_atom": 24, "magnetic_order": "none"}, "notes_on_the_results": {"notes": ["Spin–orbit coupling takes much of HSE06's gap, so this spectrum, which lacks it, may be far from the real one.", "Every transition is moved up by 0.22 eV, which makes the least direct gap 1.14 eV, as in HSE06. The band gap in HSE06 is 0.93 eV, and without phonons nothing is absorbed between the two.", "The transition across r²SCAN+rVV10's least direct gap, at a point near k = (1, 0.16, 0), is allowed: its Kane energy 2|p|²/m is 1.03 eV, as a mean over polarisations.", "Some polarisation reaches 1 per μm at 1.17 eV, and at 1.41 eV all of them do, a spread of 0.24 eV. The first polarisation lies at 28° from a and the last along b, 90° apart.", "Up to 8 eV, the mean ε₂, smoothed by 0.1 eV, has peaks of 41 at 2.5 eV and 5.5 at 7.4 eV.", "Light of 589 nm lies above the direct gap, so the index there is the real part of a complex one, which we haven't tested and which can change fast with the wavelength. The mean index doesn't rise from 656 nm to 486, where it is 6.49 and 5.24, so it has no Abbe number.", "Sunlight (AM1.5G) offers 51.7 mA/cm² above the band gap of 0.93 eV, of which a film 500 nm thick on a mirror, with no reflection at its front, absorbs 40.0 by direct transitions. With only the radiative loss of a perfect absorber with that gap, a film's efficiency would be 23.5%.", "Spin–orbit coupling, which is left out, narrows the least direct gap by 0.84 eV, and may move the onsets by as much. A solar cell's efficiency could be far from this one.", "Spin–orbit coupling may invert these bands, which would make this spectrum's edge false.", "The remaining notes are on the crystal's structure and ground state.", "The crystal lies 24 meV per atom above another structure of this formula, a measured one (COD 9012064) in space group R-3m."]}, "run_times": {"this_property": ["HSE06 single point with band energies (10 atoms, 48 k-points, bands at 9 k-points): 36 s on 16 vCPUs (AMD EPYC).", "r²SCAN+rVV10 single point with independent-particle optics (10 atoms, 108 k-points, 139 bands, k·p interpolation between the k-points): 40 s on 16 vCPUs (AMD EPYC).", "r²SCAN+rVV10 single point with independent-particle optics (10 atoms, 108 k-points, 1 k-point for the optics, 18 empty bands): 24 s on 16 vCPUs (AMD EPYC).", "Together these used 27 vCPU-minutes."]}}